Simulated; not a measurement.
{"subject": "Diffusion of Se along the coincidence interface of Ru(0001) with Ti-terminated TiN(111)", "series": ["Solutes and the host's own atoms diffusing along the coincidence interface of Ru(0001) with Ti-terminated TiN(111), in which the moving element changes", "Diffusion of Se along interfaces of Ru (hcp), in which the liner or cap changes"], "method": "Plane-wave PAW r²SCAN, at a cutoff of 510 eV, with no spin–orbit coupling, zero-point energy, tunnelling or entropy. The periodic cell has 187 sites and one defect, 10.8 Å from its images. Its size is fixed, as are the atoms at its second interface, 12.9 Å away through the Ru and 9.5 Å on the other side. The perfect crystal's cell has 96 sites, and meshes that are about as dense. A learned potential proposed the defect's forms and the hops between them, some of several atoms at once, from 4.5 Å into the Ru, where heights are negative, to 1.0 Å beyond the interface. The guest wasn't tried on the sites of the TiN or inside that, where it may lie lower. An optimiser of ours then relaxed on r²SCAN's forces the forms that might be lowest, and the forms and saddles of the lowest routes, aiming at 0.03 eV/Å, on 4 k-points and with a Gaussian smearing of 0.25 eV. Those runs had no spin. It passed by those of the host's hops that the potential, corrected by the case's DFT results, put about 0.3 eV or more under their route's top. Hops in which atoms pass from site to site in a ring round the cell were left out. Each relaxed hop was traced from end to end, in steps that move no atom by more than about 1 Å, so a short one may have no points but its ends and its top. No frequencies were calculated. Each energy is a single point on 25 k-points, with a search for lower electronic states, extrapolated from a smearing of 0.15 eV. There the program solves a few k-points and interpolates to the rest, and the search's trials take a coarser mesh. The other methods are such single points on r²SCAN's deciding structures, on 25 k-points, scaled to their own volume of Ru: PBEsol (480 eV, lengths × 0.9954) and RPBE (480 eV, lengths × 1.0116). Lengths, charges and moments are r²SCAN's. A route is a chain of hops that carries Se on without end, at least partly along the named direction, and its migration barrier is its highest point over that defect's lowest form. A guest and its vacancy or extra atom travel together, within about half the cell's width, so routes on which they part are left out. Each activation energy counts from the lowest state in its own cell, so where the interface binds the mover it can have a higher one than the crystal and still carry more. An activation energy adds the cost of forming that defect from the lowest state of Se in the same cell, with the host's atoms taken from or given to the perfect crystal.", "known_errors": "In random cases without a gap, a second search, twice as hard and on another potential, changed the easiest direction's value by 0.03 eV on average (2% of the mean value), and by over 0.1 eV in 4 of 32, and the other direction's by 0.02 eV on average (1% of the mean value), and by over 0.1 eV in 3 of 32. In tests, mostly of metals' grain boundaries, a new search in a cell of about twice the area changed the easiest direction's value by 0.15 eV on average (8% of the mean value), and by over 0.1 eV in 7 of 12, and the other direction's by 0.13 eV on average (6% of the mean value), and by over 0.1 eV in 3 of 11. One ordered boundary or interface at 0 K isn't a real one, which is more disordered and has many routes.", "lab_check": "This sort missed its lab check, of activation energies along wires' interfaces. Differences between liners or caps were off by 0.39 eV, or 128% of their measured size. Real liners and caps are often amorphous, and ours are crystals.", "clean_interface": {"method": "r²SCAN", "surface_cells_of_wire_and_partner": [16, 13], "angle_between_their_shortest_lattice_vectors_deg": 13.9, "wire_strain_percent": 0, "partner_principal_strains_percent": [0.3, 0.3], "wire_thickness_A": 12.9, "partner_thickness_A": 9.5, "wire_atoms_in_a_full_layer": 16, "wire_atoms_added_at_the_interface": 0, "wires_outer_layers": [{"atoms": 16, "spacing_from_the_partners_first_layer_A": 2.24}], "pairs_across_the_interface": {"Ru-N": {"shortest_A": 3.45}, "Ru-Ti": {"shortest_A": 2.41, "within_3.67_A": {"pairs_per_nm2": 53.3, "mean_A": 2.99}}}, "work_of_separation_J_m2": 5.19, "work_of_parting_one_layer_within_the_wire_J_m2": 4.95, "found_by": "learned potentials' searches over translations and the number of the wire's atoms, with the lowest forms relaxed in r²SCAN. The orientation and termination were chosen, and the interface was kept sharp."}, "in_the_perfect_crystal": [{"defect": "Se on a site", "searched": {"PET-MAD": {"starts": 5, "forms": 1}, "r²SCAN": {"forms": 1}}, "forms": [{"form": "A", "Se": {"neighbours_A": {"Ru": [2.67, 2.67, 2.67, 2.67, 2.68, 2.68, 2.75, 2.75, 2.76, 2.76, 2.76, 2.76]}, "next_atom_beyond_those_A": 3.78, "Voronoi_volume_A3": 14.1, "from_the_nearest_Ru_site_A": 0.01, "Bader_charge_e": -0.34}, "over_the_lowest_form_eV": {"r²SCAN": 0.0}}], "lowest_form_over_the_lowest_state_of_Se_here_eV": {"r²SCAN": 0.0, "PBEsol": 0.0, "RPBE": 0.0}}, {"defect": "Se in place of Ru, with one Ru vacancy", "searched": {"PET-MAD": {"starts": 40, "forms": 11, "paths": 32}, "r²SCAN": {"forms": 2, "paths": 2, "further_tops_looked_at": 1}}, "forms": [{"form": "A", "Se": {"neighbours_A": {"Ru": [2.53, 2.53, 2.55, 2.56, 2.78, 2.78, 2.81, 2.95, 2.95, 2.96, 2.96]}, "next_atom_beyond_those_A": 3.55, "Voronoi_volume_A3": 16.0, "from_the_nearest_Ru_site_A": 0.37, "Bader_charge_e": -0.33}, "emptiest_Ru_site_before_it_was_emptied": {"neighbours_A": {"Ru": [2.64, 2.64, 2.64, 2.64, 2.64, 2.64, 2.7, 2.7, 2.7, 2.7, 2.7, 2.7]}, "next_atom_beyond_those_A": 3.78, "Voronoi_volume_A3": 13.5}, "nearest_atom_to_that_site_now_A": 2.27, "Se_to_that_A": 2.27, "over_the_lowest_form_eV": {"r²SCAN": 0.0}}, {"form": "B", "Se": {"neighbours_A": {"Ru": [2.56, 2.56, 2.61, 2.64, 2.7, 2.7, 2.8, 2.8, 2.87, 2.93, 3.05]}, "next_atom_beyond_those_A": 3.59, "Voronoi_volume_A3": 15.7, "from_the_nearest_Ru_site_A": 0.28, "Bader_charge_e": -0.35}, "emptiest_Ru_site_before_it_was_emptied": {"neighbours_A": {"Ru": [2.64, 2.64, 2.64, 2.64, 2.64, 2.64, 2.7, 2.7, 2.7, 2.7, 2.7, 2.7]}, "next_atom_beyond_those_A": 3.78, "Voronoi_volume_A3": 13.5}, "nearest_atom_to_that_site_now_A": 2.43, "Se_to_that_A": 2.43, "over_the_lowest_form_eV": {"r²SCAN": 0.12}}], "lowest_form_over_the_lowest_state_of_Se_here_eV": {"r²SCAN": 1.99, "PBEsol": 2.25, "RPBE": 1.89}, "main_hops": [{"hop": 1, "between_forms": ["A", "A"], "atoms_that_move_A": [["Se", 1.91]], "Se_at_the_top": {"neighbours_A": {"Ru": [2.39, 2.39, 2.39, 2.39]}, "next_atom_beyond_those_A": 3.03, "Voronoi_volume_A3": 17.2, "Bader_charge_e": -0.24}, "top_over_its_two_ends_eV": {"r²SCAN": [0.16, 0.16]}, "top_over_the_lowest_form_eV": {"r²SCAN": 0.16}}, {"hop": 2, "between_forms": ["A", "B"], "atoms_that_move_A": [["Ru", 2.67]], "Ru_at_the_top": {"neighbours_A": {"Se": [2.38], "Ru": [2.45, 2.5, 2.63, 2.8, 2.86]}, "next_atom_beyond_those_A": 3.13, "Voronoi_volume_A3": 17.5, "Bader_charge_e": 0.08}, "top_over_its_two_ends_eV": {"r²SCAN": [2.05, 1.92]}, "top_over_the_lowest_form_eV": {"r²SCAN": 2.05}}], "lowest_route_in_any_direction": {"hops_in_a_repeat": 6, "repeat_A": 4.26, "highest_hop": 2, "migration_barrier_eV": {"r²SCAN": 2.05, "PBEsol": 2.08, "RPBE": 1.89}}}, {"defect": "Se as an interstitial, or on a site beside an interstitial Ru atom", "not_calculated": "The learned potential put this defect's forms, and any routes that it found, over 1 eV above another's."}], "at_the_interface": [{"defect": "Se on a site", "searched": {"PET-MAD": {"starts": 28, "forms": 12}, "r²SCAN": {"forms": 2}}, "forms": [{"form": "A", "Se": {"height_A": -1.39, "neighbours_A": {"Ru": [2.46, 2.47, 2.55, 2.69, 2.73, 2.79, 2.79, 2.8, 2.84], "Ti": [2.47]}, "next_atom_beyond_those_A": 3.55, "Voronoi_volume_A3": 14.2, "from_the_nearest_Ru_site_A": 0.19, "Bader_charge_e": -0.53}, "over_the_lowest_form_eV": {"r²SCAN": 0.0}}], "lowest_form_over_the_lowest_state_of_Se_here_eV": {"r²SCAN": 0.0, "PBEsol": 0.0, "RPBE": 0.0}}, {"defect": "Se in place of Ru, with one Ru vacancy", "searched": {"PET-MAD": {"starts": 292, "forms": 258, "paths": 333}, "r²SCAN": {"forms": 21, "paths": 11, "further_tops_looked_at": 9}}, "forms": [{"form": "A", "Se": {"height_A": -0.94, "neighbours_A": {"Ru": [2.43, 2.46, 2.48], "Ti": [2.48, 2.56]}, "next_atom_beyond_those_A": 3.06, "Voronoi_volume_A3": 17.0, "from_the_nearest_Ru_site_A": 1.11, "Bader_charge_e": -0.76}, "emptiest_Ru_site_before_it_was_emptied": {"height_A": -1.21, "neighbours_A": {"Ti": [2.41], "Ru": [2.59, 2.59, 2.63, 2.67, 2.67, 2.68, 2.68, 2.69, 2.75]}, "next_atom_beyond_those_A": 3.48, "Voronoi_volume_A3": 14.1}, "nearest_atom_to_that_site_now_A": 1.63, "Se_to_that_A": 1.63, "over_the_lowest_form_eV": {"r²SCAN": 0.0}}, {"form": "B", "Se": {"height_A": -0.83, "neighbours_A": {"Ru": [2.41, 2.54, 2.54], "Ti": [2.53, 2.57, 2.74]}, "next_atom_beyond_those_A": 3.11, "Voronoi_volume_A3": 17.6, "from_the_nearest_Ru_site_A": 1.36, "Bader_charge_e": -0.79}, "emptiest_Ru_site_before_it_was_emptied": {"height_A": -1.08, "neighbours_A": {"Ru": [2.64, 2.65, 2.68, 2.68, 2.7, 2.7, 2.72, 2.74, 2.8], "Ti": [2.68, 2.7, 3.03]}, "next_atom_beyond_those_A": 3.63, "Voronoi_volume_A3": 14.2}, "nearest_atom_to_that_site_now_A": 1.43, "Se_to_that_A": 1.43, "over_the_lowest_form_eV": {"r²SCAN": 0.91}}, {"form": "C", "Se": {"height_A": -0.93, "neighbours_A": {"Ru": [2.53, 2.57, 2.73, 2.9, 2.93, 2.99, 3.12, 3.15], "Ti": [2.62, 2.73, 2.75]}, "next_atom_beyond_those_A": 3.58, "Voronoi_volume_A3": 17.1, "from_the_nearest_Ru_site_A": 0.43, "Bader_charge_e": -0.77}, "emptiest_Ru_site_before_it_was_emptied": {"height_A": -1.1, "neighbours_A": {"Ti": [2.55, 2.86], "Ru": [2.64, 2.65, 2.65, 2.66, 2.67, 2.68, 2.73, 2.73, 2.79]}, "next_atom_beyond_those_A": 3.27, "Voronoi_volume_A3": 14.3}, "nearest_atom_to_that_site_now_A": 2.35, "Se_to_that_A": 2.35, "over_the_lowest_form_eV": {"r²SCAN": 0.99}}, {"form": "D", "Se": {"height_A": -1.04, "neighbours_A": {"Ti": [2.59, 2.73, 3.0], "Ru": [2.6, 2.65, 2.66, 2.73, 2.82, 2.89, 2.89, 2.9]}, "next_atom_beyond_those_A": 3.55, "Voronoi_volume_A3": 15.8, "from_the_nearest_Ru_site_A": 0.13, "Bader_charge_e": -0.77}, "emptiest_Ru_site_before_it_was_emptied": {"height_A": -1.11, "neighbours_A": {"Ti": [2.54, 2.89], "Ru": [2.63, 2.64, 2.64, 2.64, 2.66, 2.69, 2.73, 2.75, 2.8]}, "next_atom_beyond_those_A": 3.24, "Voronoi_volume_A3": 14.2}, "nearest_atom_to_that_site_now_A": 2.48, "Se_to_that_A": 2.69, "over_the_lowest_form_eV": {"r²SCAN": 1.15}}, {"form": "E", "Se": {"height_A": -1.0, "neighbours_A": {"Ru": [2.5, 2.55, 2.7, 2.72, 2.76, 2.79, 2.96, 3.0, 3.14], "Ti": [2.52, 2.89, 2.89]}, "next_atom_beyond_those_A": 3.57, "Voronoi_volume_A3": 14.8, "from_the_nearest_Ru_site_A": 0.33, "Bader_charge_e": -0.7}, "emptiest_Ru_site_before_it_was_emptied": {"height_A": -1.1, "neighbours_A": {"Ti": [2.55, 2.86], "Ru": [2.64, 2.65, 2.65, 2.66, 2.67, 2.68, 2.73, 2.73, 2.79]}, "next_atom_beyond_those_A": 3.27, "Voronoi_volume_A3": 14.3}, "nearest_atom_to_that_site_now_A": 2.41, "Se_to_that_A": 4.39, "over_the_lowest_form_eV": {"r²SCAN": 1.61}}], "lowest_form_over_the_lowest_state_of_Se_here_eV": {"r²SCAN": 0.95, "PBEsol": 1.21, "RPBE": 0.93}, "main_hops": [{"hop": 1, "between_forms": ["E", "one that isn't listed"], "atoms_that_move_A": [["Ru", 2.69]], "Ru_at_the_top": {"height_A": -0.89, "neighbours_A": {"Ti": [2.45, 2.66], "Ru": [2.48, 2.55, 2.56], "Se": [2.54]}, "next_atom_beyond_those_A": 3.07, "Voronoi_volume_A3": 16.4, "Bader_charge_e": -0.57}, "top_over_the_lowest_form_eV": {"r²SCAN": 2.49}}, {"hop": 2, "between_forms": ["E", "B"], "atoms_that_move_A": [["Ru", 2.47], ["Se", 1.32]], "Se_at_the_top": {"height_A": -0.91, "neighbours_A": {"Ru": [2.42, 2.42, 2.46, 2.61], "Ti": [2.57, 2.65]}, "next_atom_beyond_those_A": 2.94, "Voronoi_volume_A3": 15.7, "Bader_charge_e": -0.65}, "top_over_its_two_ends_eV": {"r²SCAN": [0.94, 1.65]}, "top_over_the_lowest_form_eV": {"r²SCAN": 2.56}}, {"hop": 3, "between_forms": ["one that isn't listed", "one that isn't listed"], "atoms_that_move_A": [["Ru", 2.67], ["Se", 2.12]], "Se_at_the_top": {"height_A": -0.98, "neighbours_A": {"Ru": [2.5, 2.5, 2.56, 2.67, 2.68, 2.7, 2.82, 3.07], "Ti": [2.52, 2.92, 2.95]}, "next_atom_beyond_those_A": 3.57, "Voronoi_volume_A3": 14.4, "Bader_charge_e": -0.74}, "top_over_the_lowest_form_eV": {"r²SCAN": 2.57}}, {"hop": 4, "between_forms": ["C", "D"], "atoms_that_move_A": [["Ru", 2.89]], "Ru_at_the_top": {"height_A": -0.91, "neighbours_A": {"Ti": [2.42, 2.61], "Se": [2.45], "Ru": [2.55, 2.59]}, "next_atom_beyond_those_A": 2.99, "Voronoi_volume_A3": 17.6, "Bader_charge_e": -0.64}, "top_over_its_two_ends_eV": {"r²SCAN": [1.58, 1.42]}, "top_over_the_lowest_form_eV": {"r²SCAN": 2.57}}], "lowest_route_along_[2-1-10]": {"hops_in_a_repeat": 13, "repeat_A": {"[2-1-10]": 5.41, "[01-10]": 9.37}, "highest_hop": 4, "migration_barrier_eV": {"r²SCAN": 2.57, "PBEsol": 2.6, "RPBE": 2.41}}, "lowest_route_along_[01-10]": {"hops_in_a_repeat": 13, "repeat_A": {"[2-1-10]": 5.41, "[01-10]": 9.37}, "highest_hop": 4, "migration_barrier_eV": {"r²SCAN": 2.57, "PBEsol": 2.6, "RPBE": 2.41}}}, {"defect": "Se as an interstitial, or on a site beside an interstitial Ru atom", "not_calculated": "The learned potential put this defect's forms, and any routes that it found, over 1 eV above another's."}], "result": {"in the perfect crystal": {"carried_in_r²SCAN_by": "Se in place of Ru, with one Ru vacancy", "activation_energy_eV": {"r²SCAN": 4.03, "PBEsol": 4.33, "RPBE": 3.78}}, "along [2-1-10]": {"carried_in_r²SCAN_by": "Se in place of Ru, with one Ru vacancy", "activation_energy_eV": {"r²SCAN": 3.52, "PBEsol": 3.81, "RPBE": 3.35}}, "along [01-10]": {"carried_in_r²SCAN_by": "Se in place of Ru, with one Ru vacancy", "activation_energy_eV": {"r²SCAN": 3.52, "PBEsol": 3.81, "RPBE": 3.35}}, "segregation_energy_eV_negative_if_bound": {"r²SCAN": -1.46, "PBEsol": -1.47, "RPBE": -1.35}, "easiest_top_over_the_lowest_state_in_the_perfect_crystal_eV": {"r²SCAN": 2.06, "PBEsol": 2.34, "RPBE": 2.0}, "easiest_direction_less_the_perfect_crystal_eV": {"r²SCAN": -0.51, "PBEsol": -0.52, "RPBE": -0.43}, "agreement": "The methods agree on the sign. In r²SCAN, PBEsol and RPBE the activation energy is lower along the interface. They span 0.09 eV, or 17% of the largest.", "with_the_segregation_energy_counted": {"about": "That difference plus the segregation energy is the change in the activation energy of the flux of Se, while it's dilute and in equilibrium with the perfect crystal. A strongly bound one soon fills its sites, and then gains less.", "easiest_direction_less_the_perfect_crystal_eV": {"r²SCAN": -1.97, "PBEsol": -1.99, "RPBE": -1.78}, "agreement": "The methods agree on the sign. In r²SCAN, PBEsol and RPBE that flux has a lower activation energy along the interface. They span 0.21 eV, or 11% of the largest."}, "log10_rates": {"about": "The common logarithm of (kT/h) exp(−E/kT), per second, with that activation energy as E. The prefactor is assumed, and entropies and correlation are left out, so it may be off by a few powers of ten.", "at_100_C": {"easiest direction": {"r²SCAN": -34.7, "PBEsol": -38.6, "RPBE": -32.4, "spread": 6.2}, "perfect crystal": {"r²SCAN": -41.5, "PBEsol": -45.6, "RPBE": -38.2, "spread": 7.4}}, "at_400_C": {"easiest direction": {"r²SCAN": -13.2, "PBEsol": -15.4, "RPBE": -11.9, "spread": 3.5}, "perfect crystal": {"r²SCAN": -17.0, "PBEsol": -19.3, "RPBE": -15.2, "spread": 4.1}}}}, "structures": {"of": "Se in place of Ru, with one Ru vacancy, at the interface, relaxed in r²SCAN", "cell_A": [[10.8172, 0.0, 0.0], [-5.4086, 9.368, 0.0], [5.4086, -3.1227, 22.3658]], "interface_at_z_A": 11.18, "symbols": "N N N N N N N N N N N N N Ti Ti Ti Ti Ti Ti Ti Ti Ti Ti Ti Ti Ti Ru Ru Ru Ru Ru Ru Ru Ru Ru Ru Ru Ru Ru Ru Ru Ru Ti Ti Ti Ti Ti Ti Ti Ti Ti Ti Ti Ti Ti N N N N N N N N N N N N N Ti Ti Ti Ti Ti Ti Ti Ti Ti Ti Ti Ti Ti N N N N N N N N N N N N N Ti Ti Ti Ti Ti Ti Ti Ti Ti Ti Ti Ti Ti Ru Ru Ru Ru Ru Ru Ru Ru Ru Ru Ru Ru Ru Ru Ru Ru Ru Ru Ru Ru Ru Ru Ru Ru Ru Ru Ru Ru Ru Ru Ru Ru Ru Ru Ru Ru Ru Ru Ru Ru Ru Ru Ru Ru Ru Ru Ru Ru Ru Ru Ru Ru Ru Ru Ru Ru Ru Ru Ru Ru Ru Ru Ru Ru Ru Ru Ru Ru Ru Ru Ru Ru Ru Ru Ru Ru Ru Ru Se", "lowest_form_A": [[9.99, 3.34, 18.35], [12.06, 1.21, 18.32], [2.09, 4.08, 18.36], [14.12, -0.96, 18.36], [4.12, 1.94, 18.35], [5.0, 4.84, 18.37], [0.02, 6.22, 18.4], [6.19, -0.24, 18.4], [7.04, 2.65, 18.37], [7.91, 5.51, 18.37], [8.33, -2.35, 18.4], [9.15, 0.51, 18.36], [11.24, -1.65, 18.35], [8.7, 2.21, 19.55], [10.82, 0.04, 19.5], [11.66, 2.86, 19.5], [12.87, -2.19, 19.55], [2.87, 0.72, 19.5], [3.78, 3.61, 19.55], [9.57, 5.0, 19.54], [4.91, -1.5, 19.53], [5.77, 1.47, 19.54], [6.65, 4.33, 19.54], [1.76, 5.74, 19.53], [7.88, -0.61, 19.53], [4.61, 6.52, 19.54], [1.18, 5.91, 21.86], [5.34, -1.08, 21.86], [3.97, 1.2, 21.75], [2.53, 3.52, 21.76], [3.86, 5.81, 21.76], [8.02, -1.2, 21.86], [6.76, 1.18, 21.76], [5.32, 3.51, 21.74], [6.6, 5.89, 21.74], [10.68, -1.15, 21.75], [9.41, 1.17, 21.76], [8.02, 3.59, 21.74], [9.32, 6.0, 21.76], [13.42, -1.06, 21.76], [12.06, 1.21, 21.77], [10.7, 3.58, 21.75], [7.53, 7.23, 12.28], [9.53, 5.06, 12.26], [5.02, -1.42, 12.33], [0.79, 2.98, 12.22], [1.65, 5.8, 12.31], [7.91, -0.73, 12.32], [3.01, 0.81, 12.32], [3.77, 3.68, 12.29], [4.61, 6.48, 12.28], [10.84, -0.07, 12.19], [5.85, 1.5, 12.29], [6.66, 4.35, 12.31], [8.67, 2.17, 12.31], [-1.64, 6.74, 13.48], [0.4, 4.59, 13.45], [1.25, 7.46, 13.5], [2.48, 2.46, 13.41], [3.32, 5.34, 13.48], [9.58, -1.19, 13.45], [4.6, 0.27, 13.48], [5.4, 3.16, 13.47], [6.28, 6.03, 13.46], [12.5, -0.44, 13.42], [7.47, 0.95, 13.5], [8.31, 3.84, 13.47], [10.4, 1.69, 13.39], [7.92, 5.54, 14.67], [9.99, 3.37, 14.65], [0.0, 6.25, 14.67], [12.05, 1.23, 14.61], [2.08, 4.1, 14.65], [2.91, 6.99, 14.68], [3.33, -0.94, 14.66], [4.15, 1.95, 14.67], [4.99, 4.84, 14.68], [11.24, -1.65, 14.65], [6.23, -0.23, 14.68], [7.05, 2.65, 14.69], [9.16, 0.5, 14.65], [9.57, 5.04, 15.92], [11.64, 2.89, 15.88], [1.66, 5.78, 15.93], [2.9, 0.74, 15.89], [3.74, 3.63, 15.91], [4.58, 6.51, 15.92], [4.99, -1.44, 15.93], [5.81, 1.46, 15.92], [6.66, 4.34, 15.92], [12.9, -2.15, 15.9], [7.9, -0.7, 15.93], [8.73, 2.17, 15.9], [10.82, 0.02, 15.88], [8.32, 3.84, 17.15], [10.39, 1.68, 17.15], [0.42, 4.57, 17.16], [12.49, -0.46, 17.14], [2.48, 2.42, 17.15], [3.33, 5.3, 17.16], [9.15, 6.72, 17.16], [4.57, 0.25, 17.17], [5.39, 3.14, 17.16], [6.25, 6.03, 17.16], [6.65, -1.91, 17.2], [7.48, 0.97, 17.16], [9.57, -1.18, 17.16], [10.68, 0.44, 1.6], [9.35, 2.77, 1.55], [8.01, 5.1, 1.53], [6.63, 7.45, 1.55], [2.58, 0.39, 1.59], [1.26, 2.77, 1.6], [-0.09, 5.1, 1.53], [-1.46, 7.42, 1.53], [5.27, 0.4, 1.54], [3.95, 2.76, 1.55], [2.61, 5.12, 1.53], [1.23, 7.45, 1.51], [7.97, 0.43, 1.53], [6.63, 2.76, 1.53], [5.29, 5.12, 1.53], [3.93, 7.47, 1.53], [9.32, -0.37, 3.66], [7.98, 1.98, 3.66], [6.64, 4.32, 3.65], [5.28, 6.66, 3.67], [1.22, -0.38, 3.69], [-0.12, 1.99, 3.68], [-1.47, 4.33, 3.66], [-2.83, 6.65, 3.65], [3.94, -0.38, 3.66], [2.6, 1.97, 3.68], [1.25, 4.33, 3.66], [-0.11, 6.66, 3.65], [6.64, -0.37, 3.65], [5.29, 1.97, 3.66], [3.94, 4.32, 3.67], [2.58, 6.66, 3.65], [7.99, 0.42, 5.83], [6.64, 2.75, 5.83], [5.28, 5.08, 5.84], [3.92, 7.44, 5.82], [10.68, 0.41, 5.81], [9.33, 2.76, 5.8], [7.98, 5.09, 5.83], [6.63, 7.42, 5.82], [2.59, 0.4, 5.8], [1.23, 2.75, 5.81], [-0.12, 5.09, 5.82], [-1.48, 7.43, 5.82], [5.29, 0.41, 5.83], [3.94, 2.73, 5.84], [2.58, 5.08, 5.83], [1.23, 7.43, 5.82], [9.37, -0.39, 7.94], [8.01, 1.97, 7.96], [6.63, 4.3, 7.96], [5.25, 6.63, 7.95], [12.01, -0.4, 7.88], [10.7, 1.97, 7.9], [9.34, 4.33, 7.94], [7.96, 6.65, 7.92], [3.94, -0.39, 7.91], [2.57, 1.96, 7.93], [1.23, 4.27, 7.93], [-0.13, 6.66, 7.92], [6.65, -0.38, 7.93], [5.31, 1.96, 7.94], [3.92, 4.26, 7.96], [2.56, 6.63, 7.93], [8.02, 0.4, 10.08], [6.67, 2.74, 10.1], [5.24, 5.02, 10.1], [3.83, 7.38, 10.08], [9.33, 2.9, 10.11], [7.92, 5.17, 10.09], [6.5, 7.43, 10.06], [2.6, 0.28, 10.01], [-0.07, 5.14, 10.04], [-1.48, 7.4, 10.05], [5.32, 0.33, 10.07], [3.95, 2.63, 10.1], [2.54, 5.03, 10.07], [1.21, 7.43, 10.05], [11.27, 1.39, 10.24]], "top_of_the_easiest_route_A": [[9.99, 3.34, 18.35], [12.06, 1.21, 18.32], [2.09, 4.08, 18.36], [14.12, -0.96, 18.36], [4.12, 1.94, 18.35], [5.0, 4.84, 18.37], [0.02, 6.22, 18.4], [6.19, -0.24, 18.4], [7.04, 2.65, 18.37], [7.91, 5.51, 18.37], [8.33, -2.35, 18.4], [9.15, 0.51, 18.36], [11.24, -1.65, 18.35], [8.7, 2.21, 19.55], [10.82, 0.04, 19.5], [11.66, 2.86, 19.5], [12.87, -2.19, 19.55], [2.87, 0.72, 19.5], [3.78, 3.61, 19.55], [9.57, 5.0, 19.54], [4.91, -1.5, 19.53], [5.77, 1.47, 19.54], [6.65, 4.33, 19.54], [1.76, 5.74, 19.53], [7.88, -0.61, 19.53], [4.61, 6.52, 19.54], [1.18, 5.91, 21.86], [5.34, -1.08, 21.86], [3.97, 1.2, 21.75], [2.53, 3.52, 21.76], [3.86, 5.81, 21.76], [8.02, -1.2, 21.86], [6.76, 1.18, 21.76], [5.32, 3.51, 21.74], [6.6, 5.89, 21.74], [10.68, -1.15, 21.75], [9.41, 1.17, 21.76], [8.02, 3.59, 21.74], [9.32, 6.0, 21.76], [13.42, -1.06, 21.76], [12.06, 1.21, 21.77], [10.7, 3.58, 21.75], [7.54, 7.25, 12.3], [9.54, 5.09, 12.31], [5.04, -1.4, 12.25], [0.74, 2.96, 12.32], [1.66, 5.83, 12.31], [7.9, -0.7, 12.23], [2.93, 0.84, 12.31], [3.73, 3.67, 12.29], [4.6, 6.49, 12.32], [10.85, -0.06, 12.31], [5.8, 1.5, 12.31], [6.64, 4.42, 12.35], [8.7, 2.15, 12.28], [-1.63, 6.77, 13.48], [0.4, 4.62, 13.48], [1.27, 7.5, 13.47], [2.46, 2.48, 13.45], [3.32, 5.34, 13.49], [9.57, -1.18, 13.47], [4.58, 0.28, 13.42], [5.4, 3.19, 13.47], [6.27, 6.06, 13.48], [12.53, -0.44, 13.46], [7.46, 0.98, 13.49], [8.31, 3.85, 13.46], [10.38, 1.68, 13.43], [7.92, 5.56, 14.69], [9.97, 3.38, 14.68], [0.01, 6.28, 14.67], [12.06, 1.23, 14.65], [2.07, 4.12, 14.67], [2.92, 7.01, 14.67], [3.35, -0.93, 14.65], [4.15, 1.97, 14.67], [4.99, 4.85, 14.69], [11.26, -1.66, 14.68], [6.24, -0.21, 14.66], [7.06, 2.68, 14.68], [9.15, 0.5, 14.66], [9.57, 5.06, 15.92], [11.64, 2.9, 15.9], [1.66, 5.8, 15.93], [2.91, 0.75, 15.9], [3.74, 3.64, 15.91], [4.58, 6.52, 15.93], [5.0, -1.42, 15.93], [5.81, 1.46, 15.91], [6.66, 4.35, 15.92], [12.91, -2.14, 15.91], [7.9, -0.7, 15.92], [8.72, 2.17, 15.9], [10.81, 0.02, 15.9], [8.32, 3.84, 17.16], [10.39, 1.69, 17.15], [0.42, 4.58, 17.17], [12.49, -0.46, 17.15], [2.48, 2.42, 17.15], [3.33, 5.31, 17.16], [9.15, 6.73, 17.16], [4.57, 0.25, 17.16], [5.39, 3.14, 17.16], [6.25, 6.03, 17.16], [6.65, -1.9, 17.19], [7.47, 0.98, 17.15], [9.56, -1.18, 17.17], [10.68, 0.43, 1.59], [9.35, 2.76, 1.55], [8.01, 5.09, 1.52], [6.63, 7.44, 1.55], [2.58, 0.38, 1.58], [1.26, 2.76, 1.59], [-0.09, 5.09, 1.54], [-1.46, 7.41, 1.53], [5.27, 0.39, 1.54], [3.95, 2.74, 1.55], [2.61, 5.11, 1.53], [1.24, 7.44, 1.5], [7.97, 0.42, 1.54], [6.63, 2.75, 1.52], [5.3, 5.11, 1.52], [3.93, 7.46, 1.53], [9.32, -0.38, 3.65], [7.99, 1.96, 3.66], [6.64, 4.3, 3.64], [5.27, 6.64, 3.65], [1.22, -0.39, 3.67], [-0.13, 1.97, 3.69], [-1.47, 4.31, 3.66], [-2.82, 6.63, 3.64], [3.94, -0.41, 3.65], [2.59, 1.95, 3.68], [1.24, 4.31, 3.66], [-0.12, 6.64, 3.66], [6.64, -0.39, 3.65], [5.3, 1.95, 3.66], [3.94, 4.3, 3.65], [2.59, 6.64, 3.65], [7.99, 0.39, 5.82], [6.65, 2.72, 5.83], [5.28, 5.06, 5.82], [3.92, 7.4, 5.82], [10.67, 0.38, 5.8], [9.33, 2.74, 5.81], [7.98, 5.07, 5.82], [6.62, 7.39, 5.81], [2.58, 0.37, 5.8], [1.24, 2.72, 5.81], [-0.13, 5.06, 5.83], [-1.49, 7.41, 5.82], [5.28, 0.37, 5.81], [3.95, 2.71, 5.81], [2.6, 5.05, 5.82], [1.23, 7.39, 5.78], [9.3, -0.41, 7.91], [7.97, 1.89, 7.97], [6.64, 4.28, 7.94], [5.26, 6.6, 7.91], [12.0, -0.43, 7.88], [10.69, 1.95, 7.9], [9.33, 4.3, 7.94], [7.96, 6.63, 7.91], [3.95, -0.4, 7.95], [2.6, 1.9, 7.89], [1.24, 4.26, 7.92], [-0.14, 6.63, 7.94], [6.63, -0.42, 7.85], [5.32, 1.87, 7.88], [3.95, 4.23, 7.93], [2.59, 6.58, 7.94], [5.22, 5.08, 10.13], [3.87, 7.38, 10.08], [10.6, 0.42, 9.98], [9.53, 2.86, 10.12], [8.04, 5.2, 10.13], [6.51, 7.42, 10.07], [2.44, 0.29, 10.02], [1.33, 2.64, 10.0], [-0.06, 5.13, 10.07], [-1.49, 7.42, 10.08], [6.66, 0.5, 10.27], [4.02, 2.51, 10.1], [2.61, 4.95, 10.09], [1.25, 7.34, 10.01], [6.87, 2.94, 10.22]]}, "run_times": ["search for forms and paths on the learned potential PET-MAD, 17 runs (95 to 187 atoms): 2 to 2,913 s each on 8 vCPUs (AMD EPYC, Intel Xeon).", "search for forms and paths on the learned potential PET-MAD, 2 runs (186 to 188 atoms): 2,440 to 5,586 s each on 16 vCPUs (Intel Xeon).", "force constants on the learned potential PET-MAD, from which DFT's optimiser starts, 9 runs (186 to 187 atoms): 54 to 400 s each on 8 vCPUs (AMD EPYC, Intel Xeon).", "r²SCAN relaxations of forms, paths and saddles in the DFT code, 15 runs (186 to 187 atoms): 14 to 175 s each on one H100.", "r²SCAN single point, with a search for lower electronic states, in the DFT code, 10 runs (186 to 187 atoms): 78 to 96 s each on one H100.", "PBEsol stresses of the perfect crystal, for its lattice, in the DFT code (2 atoms): 13 s on 16 vCPUs (AMD EPYC).", "PBEsol single point, with a search for lower electronic states, in the DFT code, 4 runs (186 to 187 atoms): 43 to 50 s each on one H100.", "RPBE stresses of the perfect crystal, for its lattice, in the DFT code (2 atoms): 13 s on 16 vCPUs (AMD EPYC).", "RPBE single point, with a search for lower electronic states, in the DFT code, 4 runs (186 to 187 atoms): 42 to 44 s each on one H100.", "r²SCAN single point, with a search for lower electronic states, in the DFT code (187 atoms): 119 s on one H200.", "PBEsol single point, with a search for lower electronic states, in the DFT code (187 atoms): 71 s on one H200.", "RPBE single point, with a search for lower electronic states, in the DFT code (187 atoms): 74 s on one H200.", "r²SCAN relaxations of forms, paths and saddles in the DFT code, 5 runs (95 to 96 atoms): 239 to 869 s each on 8 vCPUs (AMD EPYC 9755).", "r²SCAN single point, with a search for lower electronic states, in the DFT code, 6 runs (95 to 96 atoms): 584 to 2,006 s each on 8 vCPUs (AMD EPYC, AMD EPYC 9755).", "PBEsol single point, with a search for lower electronic states, in the DFT code, 4 runs (95 to 96 atoms): 355 to 828 s each on 8 vCPUs (AMD EPYC, AMD EPYC 9755).", "RPBE single point, with a search for lower electronic states, in the DFT code, 4 runs (95 to 96 atoms): 338 to 828 s each on 8 vCPUs (AMD EPYC, AMD EPYC 9755)."]}